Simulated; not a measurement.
{"formula": "Ba2LaCu2TaO8", "space_group": "P4/mmm", "property": "a calculation that gave no result", "of": {"calculation": "the spins' linear response", "settings": {"transition": "Néel", "functional": "r2SCAN"}}, "method": {"name": "the spins' linear response, for the crystal as relaxed in r²SCAN", "program": "dft"}, "notes": ["The remaining notes are on the crystal's structure and ground state.", "r²SCAN can choose the wrong magnetic order, or give one to a crystal that really has none."], "caution": "The crystal's structure or ground state is in some doubt; see the notes after the results.", "structure": {"cell": {"a": 3.967, "c": 12.09}, "sites": [["Ba", "2g", 0, 0, 0.3055], ["La", "1a", 0, 0, 0], ["Cu", "2h", 0.5, 0.5, 0.1445], ["Ta", "1d", 0.5, 0.5, 0.5], ["O", "2e", 0, 0.5, 0.5], ["O", "2h", 0.5, 0.5, 0.3376], ["O", "4i", 0, 0.5, 0.1302]], "relaxed_in": "r²SCAN", "starting_structure": "a calculated one from the Materials Project"}, "ground_state": {"method": "r²SCAN", "program": "dft", "energy_above_hull_meV_per_atom": 0, "magnetic_order": "antiferromagnetic"}, "notes_on_the_results": {"notes": ["The calculation in r²SCAN gave no ordering temperature. The response couldn't be completed, as happens where a moment dies on the finer mesh or the state is unstable, so there are no values.", "The remaining notes are on the crystal's structure and ground state.", "Without a U, the gap in r²SCAN of a compound with moments on an open d shell can be several times too narrow."]}, "run_times": {"this_calculation": ["r²SCAN single point (28 atoms, 75 k-points, spin-polarised, light settings): 16 s on 16 vCPUs (AMD EPYC).", "r²SCAN single point with exchange couplings, stopped by an error (28 atoms, 72 k-points, spin-polarised): 2.8 min on 16 vCPUs (AMD EPYC).", "Together these used 50 vCPU-minutes."]}}